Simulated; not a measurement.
{"formula": "CsKTeO3", "space_group": "P-3m1", "property": "relaxed structure and formation energy", "method": {"name": "r²SCAN", "program": "dft", "known_error": "On oxides and halides in our tests, it missed measured formation enthalpies by 0.07 eV per atom and volumes by 1% on average. Its competing phases and elements may have used any of our builds. Put on one zero, their energies agreed within 0.13 meV per atom in nine of ten, but about one magnetic run in fifty ended in another state."}, "notes": ["A learned potential took the relaxation's first steps, and DFT finished it. No distortion of lower symmetry was looked for, except any that an order of spins or orbitals brings, so the crystal may be unstable against one.", "The values with spin–orbit coupling rest on a further run, with no atom moved. All the others leave it out.", "The hull is built from a list of measured and predicted phases of these elements, in the same method. Most of those were relaxed by a learned potential and then loosely by DFT, which in a few left the potential's cell as it was.", "A label such as K1 counts that element's sites, in the structure's order.", "The formation energy is relative to bcc Cs, bcc K, trigonal Te and O₂ molecules.", "Our list of phases has no other structure of this formula, so none was compared.", "The gap in r²SCAN is typically 20 to 30% too narrow, by our tests."], "structure": {"cell": {"a": 6.436, "c": 7.566}, "sites": [["Cs", "2d", "1/3", "2/3", 0.1382], ["K", "1a", 0, 0, 0], ["K", "1b", 0, 0, 0.5], ["Te", "2d", "1/3", "2/3", 0.6518], ["O", "6i", 0.1843, 0.8157, 0.7624]], "relaxed_in": "r²SCAN", "before_relaxation": {"source": "a calculated one, made by putting other elements into a structure from the Materials Project or the Crystallography Open Database and relaxing it with the learned potential PET-OMat", "space_group": "P-3m1", "cell": {"a": 6.582, "c": 7.606}, "sites": [["Cs", "2d", "1/3", "2/3", 0.1404], ["K", "1a", 0, 0, 0], ["K", "1b", 0, 0, 0.5], ["Te", "2d", "1/3", "2/3", 0.6533], ["O", "6i", 0.1849, 0.8151, 0.7628]]}}, "values": {"formation_energy_eV_per_atom": -1.635, "energy_above_hull_meV_per_atom": 0, "cohesive_energy_eV_per_atom": 3.69, "band_gap_eV": 3.85, "gap_is_direct": false, "least_direct_gap_eV": 4.0, "density_g_per_cm3": 4.25, "volume_Å3_per_atom": 22.62, "magnetic_order": "none", "formation_energy_with_spin_orbit_eV_per_atom": -1.627, "band_gap_with_spin_orbit_eV": 3.85, "least_direct_gap_with_spin_orbit_eV": 3.99, "dimensions_of_bonding": 3, "is_polar": false, "nearest_neighbours_Å": {"Te–O": 1.86, "K–O": 2.73, "Cs–O": 3.29}, "neighbours": {"Cs": "9 O (3 at 3.29 and 6 at 3.31 Å), 2 Te at 3.68 and 3.89 Å and 3 K at 3.86 Å [3 more Te at 4.04 Å]", "K1": "6 O at 2.73 Å [KO₆ octahedron, angles 81 to 99°]", "K2": "6 O at 2.86 Å [KO₆ octahedron, angles 77 to 103°]", "Te": "3 O at 1.86 Å and 2 Cs at 3.68 and 3.89 Å", "O": "1 Te at 1.86 Å, 2 K at 2.73 and 2.86 Å and 3 Cs (1 at 3.29 and 2 at 3.31 Å)"}, "shortest_distances_of_other_pairs_Å": {"K–K": 3.78}, "lowest_mixture_of_other_formulas": [{"formula": "Cs3K(TeO3)2", "space_group": "P-3m1", "share_of_atoms": 0.667, "formation_energy_eV_per_atom": -1.629, "structure_is_from": "Alexandria"}, {"formula": "K2TeO3", "space_group": "P2_1/c", "share_of_atoms": 0.333, "formation_energy_eV_per_atom": -1.638, "structure_is_by_analogy": true}], "energy_above_that_mixture_meV_per_atom": -3}, "notes_on_the_results": {"notes": ["The K₂TeO₃ in the mixture lies 3 meV per atom below a measured form, which is in space group P-3 (COD 2107217).", "The relaxed crystal is itself among the listed phases, one from OQMD.", "No moments survive from a start with parallel spins.", "The band gap is indirect, from L to K. The least direct gap lies at H."]}, "run_times": {"relaxation_and_ground_state": ["The learned potential PET-MAD, first guess at the structure, which DFT may not use (12 atoms): 10 s on 4 vCPUs (AMD EPYC).", "r²SCAN single point, 3 runs (12 atoms): from 12 s (144 k-points) to 14 s (36 k-points, spin-polarised) on 4 vCPUs (Intel Xeon), summing to 38 s.", "r²SCAN relaxation (12 atoms, 36 k-points, 5 steps): 28 s on 4 vCPUs (Intel Xeon).", "r²SCAN single point with band energies, 6 runs (12 atoms, 36 k-points): from 8 s (bands at 14 k-points) to 27 s (bands at 55 k-points) on 4 vCPUs (Intel Xeon), summing to 89 s.", "r²SCAN+SOC single point with band energies (12 atoms, 3×3×3 k-mesh, bands at 11 k-points): 6 s on 16 vCPUs (AMD EPYC).", "Together these used 13 vCPU-minutes."]}}